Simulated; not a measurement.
{"film": "amorphous In–Zn oxide (In:Zn = 1:2)", "defect": "one H in an oxygen vacancy", "method": "Plane-wave PAW DFT in VASP 6.6.1, with the potentials In_d, Ga_d_GW, Zn, O and H, at 450 eV, in a periodic amorphous cell of about 72 metal atoms, made self-consistent at the one k-point (¼, ¼, ¼). Each run begins with a rough one in PBEsol, which in a charged cell gives a BRMIX warning, as it starts from neutral atoms. Every run is a single point at a structure that r²SCAN relaxed in our DFT code, in a cell that a learned potential had quenched. A defect's structure is a minimum from a search about one site. It needn't be the lowest there, nor its charge the stable one. The cell has one defect for about 100 O, and a uniform background cancels any charge. Its O are matched to the perfect film's by the least movement, which also names any vacant site, and a distance from the defect is from the nearest of that site and its H. r²SCAN and LAK are meta-GGAs, and HSE06 is a screened hybrid. A shift is a core electron's binding energy, as XPS sees it, less its element's mean in the perfect cell. An initial-state shift has no hole, and is that of the depth of r²SCAN's 1s level, for the metals too. A shift with the hole comes from the cost in total energy of taking an electron from one atom's O 1s, In 3d, Ga 2p or Zn 2p shell and out of the cell, while the valence electrons relax, without spin, and the atoms and the other core electrons are held. That cost less the 1s level's depth is set against its mean over eight O, or two atoms of that metal, drawn at random from the perfect cell, and the difference is added to the initial-state shift. A defect's cell is aligned with the perfect one on the levels of the half of the atoms that lie furthest from the defect. The atoms described are any hydroxyl's O, the nearest metal to any H on metal and, where electrons are trapped, the nearby metal or pair of metals whose spheres gain most s electrons in r²SCAN. Beside an H, those must also match the metals that hold the electrons in our DFT code. If that leaves no O or no metal, the most changed one is added, which is that within 4 Å whose 1s level the defect moves most, up or down. In, Ga and Zn count as bonded to O within 2.65, 2.35 and 2.5 Å, and to H within 2.45, 2.2 and 2.25, and H to O within 1.3.", "film's_making": "The film is modelled by 7 cubic, periodic and stoichiometric cells of 156 atoms, with no surface and no hydrogen of their own. A learned potential cooled each from a melt, at 10 K/ps from 1,900 to 700 K, at no pressure. 1 more of this film's cells was dropped for beginning to crystallise. r²SCAN relaxed the cells to zero pressure, though a cube keeps a shear stress of about 1 GPa, and aged them: it put a vacancy (neutral, and +2) or a proton at each O, or a hydride beside each metal atom, relaxed, undid that and relaxed again, and kept any form that was over 0.04 eV lower with no O–O or metal–metal bond. A wider search can still find lower ones. A sputtered or ALD film isn't made so, and its structure may differ.", "known_errors": "An initial-state shift can have the wrong sign beside a defect: in our first 450 or so defects, r²SCAN's hole added 0.4 to 1.0 eV at a hydroxyl, and took 0.3 to 1.0 eV from a metal with trapped electrons, 0.2 ± 0.1 from a hydride's metal and 0.1 ± 0.2 from an O beside a vacancy. Beside a charged defect that was alone, with no free carriers, the shifts would be roughly 0.2 eV higher for each positive charge and lower for each negative one, which can be 100% of them, and that isn't added. The few drawn atoms leave the zero of the shifts with a hole unsure by about 0.04 eV, or 8% of a shift of 0.5 eV. In five defects' cells, a cutoff of 600 eV or four k-points moved r²SCAN's shifts by at most 0.01 eV, or 2% of their mean size. Between gases, such shifts were within about 5% of those of PySCF with all electrons, though each metal had only two or three gases. No larger cell was tried, and no second code has repeated a film.", "lab_check": "Against hydroxyls' measured O 1s shifts in eight crystalline hydroxides and oxyhydroxides, r²SCAN's were 14% (0.16 eV) off on average, mostly too small, which passes our bar of 25%. LAK's and HSE06's were 12% off. In amorphous InGaZnO₄, ZnGa₂O₄ and ZnAl₂O₄, seven separations of O 1s from a metal's line, less the same in that metal's own oxide, were 92% (0.23 eV) off in r²SCAN, which misses that bar, though the sources themselves scatter by 0.1 to 0.3 eV. The shifts of metal–metal bonds in GaSe and InSe had the right sign and were 33% too small, but are too few for a test. No shift at a vacancy or a hydride was checked.", "series": "XPS shifts: single H atoms in oxygen vacancies in amorphous In–Zn oxide (In:Zn = 1:2)", "cell": {"name": "cell 3, site 136", "atoms_with_no_defect": "In24 Zn48 O84", "side_Å": 12.44, "film's_density_g/cm³": 6.17}, "charge": "−1", "hydrogen_is": "H on metal", "metals_about_the_vacant_site_in_the_perfect_film": "In2Zn2", "atoms_within_4_Å_of_the_defect_or_described_below,_by_their_numbers_in_this_cell,_xyz_in_Å": "the vacant site: -0.37 -0.41 0.16; H 155: 0.00 0.00 0.00; Zn 36: -0.41 0.03 -1.66; In 16: 0.49 0.60 1.80; In 20: -0.19 -2.64 0.81; O 93: 1.46 -1.42 1.75; O 82: -1.95 1.24 -1.40; Zn 58: 2.21 1.26 -0.92; O 151: -1.62 1.23 1.95; Zn 67: -2.76 0.89 0.41; O 149: 1.47 0.22 -2.40; O 123: 0.82 2.63 -0.86; O 95: 2.51 1.20 1.02; O 103: -0.63 -1.52 -2.82; O 140: -2.13 -3.04 -0.33; Zn 29: -2.35 -1.81 2.32; O 81: -3.51 -0.76 1.08; Zn 38: -1.12 2.98 -1.11; O 111: 0.61 -3.47 -1.03; Zn 27: -3.56 -1.78 -0.62; O 74: 3.26 -1.47 -0.85; O 133: 0.62 2.76 2.36; In 23: 3.49 -0.79 1.08; Zn 46: 1.37 -1.83 -2.97; O 83: 0.42 0.19 3.91", "about_this_form": ["In r²SCAN this form's highest filled level lies over the conduction edge or within 0.3 eV of it, so in a larger cell the band may take its electrons.", "Its H is bonded as at charge +1, and metals nearby trap the two further electrons. Except in Ga-rich films with no In, such forms nearly always lie over their site's form at +1 in HSE06, even with the Fermi level at the conduction edge."], "atoms": [{"line": "O 1s of atom 140", "is": "the most changed O within 4 Å", "neighbours_(and_how_many_O_each_metal_has)": "Zn at 1.93 Å (4 O), Zn at 2.02 Å (4 O), In at 2.18 Å (6 O), In at 2.29 Å (4 O)", "from_the_defect_Å": 3.2, "in_the_perfect_film": "Zn at 1.97 Å (4 O), Zn at 1.98 Å (4 O), In at 2.20 Å (5 O), In at 2.28 Å (6 O)", "moved_from_there_Å": 0.3, "initial-state_shift_in_r²SCAN_eV": -0.22, "of_which_the_change_from_the_perfect_film_eV": -0.43, "shift_with_the_hole_eV": {"r²SCAN": -0.54, "LAK": -0.57, "HSE06": -0.63}}, {"line": "Zn 2p of atom 36", "is": "the nearest metal to an H on metal", "neighbours": "O at 1.95, 1.97 and 2.04 Å; H at 1.71 Å; nearest metal Zn at 2.89 Å", "from_the_defect_Å": 1.71, "in_the_perfect_film": "O at 1.97, 1.99, 1.99 and 2.00 Å; nearest metal Zn at 2.86 Å", "moved_from_there_Å": 0.12, "initial-state_shift_in_r²SCAN_eV": 0.72, "of_which_the_change_from_the_perfect_film_eV": 0.66, "shift_with_the_hole_eV": {"r²SCAN": 0.45, "LAK": 0.42, "HSE06": 0.48}}, {"line": "In 3d of atom 20", "is": "a metal with a share of the trapped electrons", "neighbours": "O at 2.17, 2.20, 2.26 and 2.29 Å; nearest metal Zn at 2.76 Å", "from_the_defect_Å": 2.33, "in_the_perfect_film": "O at 2.09, 2.14, 2.17, 2.18 and 2.20 Å; nearest metal In at 3.26 Å", "moved_from_there_Å": 0.53, "s_electrons_gained_in_r²SCAN": 0.14, "initial-state_shift_in_r²SCAN_eV": 0.17, "of_which_the_change_from_the_perfect_film_eV": -0.08, "shift_with_the_hole_eV": {"r²SCAN": -0.58, "LAK": -0.61, "HSE06": -0.68}}, {"line": "Zn 2p of atom 29", "is": "a metal with a share of the trapped electrons", "neighbours": "O at 1.96, 1.99 and 2.00 Å; nearest metal Zn at 2.72 Å", "from_the_defect_Å": 3.24, "in_the_perfect_film": "O at 1.92, 1.95, 1.95 and 2.00 Å; nearest metal Zn at 2.81 Å", "moved_from_there_Å": 1.5, "s_electrons_gained_in_r²SCAN": 0.05, "initial-state_shift_in_r²SCAN_eV": 0.31, "of_which_the_change_from_the_perfect_film_eV": 0.56, "shift_with_the_hole_eV": {"r²SCAN": -0.45, "LAK": -0.58, "HSE06": -0.53}}], "other_atoms_within_4_Å": {"columns": "the atom (and its neighbours), its distance from the defect in Å, its initial-state shift in r²SCAN, and the change in that from the perfect film, in eV", "rows": ["In 16 (5 O and 1 H, was 6 O) 1.96 0.55 0.34", "O 93 (In4) 2.63 -0.20 -0.11", "O 82 (InZn3) 2.70 0.44 0.04", "Zn 58 (4 O) 2.71 0.06 0.15", "O 151 (InZn3) 2.73 0.22 0.26", "Zn 67 (4 O) 2.74 0.09 0.08", "O 149 (InZn4) 2.83 0.01 0.11", "O 123 (In2Zn2) 2.89 0.22 0.18", "O 95 (In2Zn2) 2.96 0.24 0.09", "O 103 (InZn3) 3.19 0.09 0.17", "O 81 (Zn4) 3.29 -0.11 0.07", "Zn 38 (4 O) 3.37 -0.03 0.14", "O 111 (In2Zn2) 3.42 -0.10 -0.10", "Zn 27 (4 O) 3.56 -0.13 -0.21", "O 74 (InZn2) 3.68 -0.35 -0.04", "O 133 (In2Zn2) 3.69 0.28 0.05", "In 23 (6 O) 3.74 -0.28 0.07", "Zn 46 (4 O, was 5 O) 3.75 -0.07 0.17", "O 83 (In2Zn2) 3.88 0.62 0.03"]}, "initial-state_shifts_in_r²SCAN_of_the_cell's_83_O": {"mean_change_from_the_perfect_film_of_the_13_within_4_Å_eV": 0.02, "greatest_eV": {"here": 0.81, "at_the_same_sites_in_the_perfect_film": 0.63}, "number_over_+0.8_eV": {"here": 1, "at_the_same_sites_in_the_perfect_film": 0}}, "rough_addition_to_the_shifts_beside_the_defect_if_it_were_alone,_with_no_background_or_free_carriers,_as_a_point_charge_in_the_film's_calculated_static_permittivity_eV": -0.19, "mean_seconds_for_one_hole_on_16_vCPUs,_with_the_last_two_starting_from_r²SCAN's_orbitals": {"the start in PBEsol": 218, "r²SCAN": 401, "LAK": 446, "HSE06": 2172}, "run_times": ["r²SCAN ground state, with core levels and field gradients, in VASP, 2 runs (156 atoms): 466 to 632 s each on 16 vCPUs (AMD EPYC).", "single points with a core hole in r²SCAN, then LAK, then HSE06, in VASP, 4 runs (156 atoms): 2,313 to 4,068 s each on 16 vCPUs (AMD EPYC, Intel Xeon).", "LAK ground state, with core levels and field gradients, in VASP (156 atoms): 1,673 s on 16 vCPUs (Intel Xeon).", "HSE06 ground state, with core levels and field gradients, in VASP (156 atoms): 2,717 s on 16 vCPUs (AMD EPYC)."]}